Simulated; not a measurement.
{"formula": "NiCu2Au", "space_group": "Pmmm", "property": "Mössbauer parameters", "of": {"nucleus": "197Au"}, "method": {"name": "r²SCAN", "program": "dft", "known_error": "Those of linear gold(I) were 11 to 38% too small, and those of square-planar gold(III) up to 1.9 mm/s off, most of all where the measured one is near zero."}, "notes": ["Spin–orbit coupling is left out, which can move the gradients at and beside Au. In our tests it moved some heavy elements' by next to nothing, and Bi's in Bi₂Se₃ by over half."], "structure": {"cell": {"a": 2.743, "b": 3.364, "c": 5.51}, "sites": [["Ni", "1a", 0, 0, 0], ["Cu", "2t", 0.5, 0.5, 0.2222], ["Au", "1c", 0, 0, 0.5]], "relaxed_in": "r²SCAN", "starting_structure": "a calculated one from the Alexandria database"}, "values": {"sites": {"Au": {"isomer_shift_mm_per_s": null, "quadrupole_splitting_mm_per_s": 1.44, "Vzz_1e21_V_per_m2": 13.5, "asymmetry": 0.04, "Vzz_axis": "along b"}}}, "ground_state": {"method": "r²SCAN", "program": "dft", "energy_above_hull_meV_per_atom": 66, "magnetic_order": "none"}, "notes_on_the_results": {"notes": ["The parameters are for atoms at rest. Velocities are for the γ ray of 77.3 keV. The splitting has the sign of eQVzz, for the ground level's tabulated quadrupole moment Q of +547 mb (Stone, IAEA, INDC(NDS)-0833, 2021).", "At Au the isomer shift comes out as +1.84 mm/s.", "By Löwdin's projections in the DFT code, Au's d orbitals hold 9.74 electrons, and dxy + dx²−y² − (dxz + dyz)/2 − dz² is −0.03, with z along the axis of Vzz. These counts move charge from anions to cations, so they compare only between sites with like neighbours, and to about 0.03 electron. A positive imbalance makes Vzz more positive, but uneven p orbitals, which aren't counted, often outweigh it.", "The isomer shift is against a source in Pt, from the density at the nucleus by a straight line that is fitted to the measured shifts of 12 sites. It misses those by nearly a fifth of their range, so the shift isn't given as a value."]}, "run_times": {"this_property": ["r²SCAN single point with electric field gradients (4 atoms, 19,488 k-points): 60 s on 16 vCPUs (Intel Xeon).", "r²SCAN single point with electric field gradients on a coarser k-mesh as a check (4 atoms, 7,744 k-points): 39 s on 4 vCPUs (AMD EPYC).", "r²SCAN single point (4 atoms, 4,212 k-points): 1.7 min on 4 vCPUs (Intel Xeon).", "Together these used 25 vCPU-minutes."]}}